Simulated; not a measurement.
{"formula": "CuGaO2", "space_group": "R-3m", "property": "the optical frequencies, with the atoms that move in each", "method": {"name": "lattice dynamics at Γ, starting from the crystal as relaxed in HSE06+D3", "program": "our DFT code", "run_in": "HSE06+D3", "as_run": ["Our DFT code calculated the vibrations at Γ by perturbation theory in HSE06+D3, for the relaxed crystal."], "in_general": "The harmonic frequencies at the zone centre of the primitive cell are calculated in the ground state's own method and magnetic order, for a metal or an insulator. They leave out the longitudinal shift, anharmonicity and the rest of the zone, so they can't show that a crystal is stable. Against 15 or more crystals' measurements, r²SCAN's and HSE06's highest frequency was typically 2 or 3% off, more if soft. Our DFT code gives the force constants, or VASP the forces on displaced atoms, from which our own scripts take them. The scripts impose the crystal's symmetry and the acoustic sum rule, and find the modes."}, "notes": ["Our DFT code calculated the vibrations at Γ by perturbation theory in HSE06+D3, for the relaxed crystal."], "values": {"lowest_optical_vibration_at_Γ_in_cm⁻¹": 129, "highest_vibration_at_Γ_without_the_longitudinal_shift_in_cm⁻¹": 751}, "structure": {"cell": {"a": 2.947, "c": 17.07}, "sites": [["Cu", "3a", 0, 0, 0], ["Ga", "3b", 0, 0, 0.5], ["O", "6c", 0, 0, 0.1079]], "relaxed_in": "HSE06+D3", "starting_structure": "a calculated one from the Materials Project"}, "notes_on_the_results": {"notes": ["Optical vibrations at Γ in cm⁻¹, each with the element that has the largest share of its kinetic energy: 129 (×2, 61% Cu), 358 (52% Ga), 378 (×2, 100% O), 397 (×2, 75% O), 648 (80% O), 751 (100% O). In a polar crystal these are the transverse frequencies.", "Each element's frequency in cm⁻¹, if one of its atoms moved in every primitive cell, all in step, with the other atoms held, as a root mean square over sites and directions: Cu 219, Ga 244 and O 487. That leaves out the forces between an atom and its own copies, the nearest 2.9 Å away, so an atom that moved alone could be far faster. The root mean square of all the frequencies at Γ, with the three acoustic ones as zero, is 382 cm⁻¹."]}, "run_times": {"this_calculation": ["Our DFT code, HSE06+D3 DFPT Γ-point phonons with their ground state (4 atoms, 432 k-points): 4.5 min on 16 vCPUs (AMD EPYC)."]}}